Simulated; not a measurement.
{"formula": "Sc2RuPdC", "space_group": "P4/mmm", "property": "Bader charges", "method": {"name": "r²SCAN, with Bader's analysis of the density", "program": "our DFT code", "known_error": "In our tests on over 100 crystals, our DFT code's and VASP's mean charges of an element differed by 0.01 e in the median, and by about 0.3 e at most, in perchlorates, where our DFT code's match a calculation with all the electrons."}, "notes": ["A Bader charge is not an oxidation state: in a salt it's usually smaller, and in an alloy it also counts how the atoms share the space.", "Our own script averages the atoms' charges, and gives any maximum of the density on a bond between two like atoms of a non-metal or metalloid to those atoms.", "Electrons between the atoms, as in an electride, count as an atom's unless the density has a maximum there."], "values": {"mean_charges_e": {"Sc": 1.67, "Ru": -0.31, "Pd": -1.39, "C": -1.63}, "mean_basin_volumes_Å3": {"Sc": 10.5, "Ru": 19.8, "Pd": 26.0, "C": 11.6}}, "structure": {"cell": {"a": 4.529, "c": 3.823}, "sites": [["Sc", "2e", 0, 0.5, 0.5], ["Ru", "1a", 0, 0, 0], ["Pd", "1c", 0.5, 0.5, 0], ["C", "1b", 0, 0, 0.5]], "relaxed_in": "r²SCAN", "starting_structure": "a calculated one from the Alexandria database"}, "ground_state": {"method": "r²SCAN", "program": "our DFT code", "energy_above_hull_meV_per_atom": 100, "magnetic_order": "none"}, "run_times": {"this_property": ["Our DFT code, r²SCAN single point with Bader charges (5 atoms, 1,134 k-points): 18 s on 4 vCPUs (Intel Xeon)."]}}